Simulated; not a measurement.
{"formula": "ZrNb7", "space_group": "R-3m", "property": "plasma frequency and Fermi velocity", "method": {"name": "r²SCAN", "program": "The DFT code and BoltzTraP2 26.3.1", "known_error": "In our tests on 28 metals, its plasma frequencies missed the measured ones by 13% in the median and were mostly too high, most of all in the magnets Fe and FeSn, at 1.7 and 2.6 times the measured."}, "notes": ["The sums over the Fermi surface are at 300 K, without spin–orbit coupling. The plasma frequency is Drude's, unscreened. All electrons are taken to have one mean free path λ, which isn't calculated. Correlations that make electrons heavier are left out."], "caution": "Some of these results are doubtful; see the notes after them.", "values": {"plasma_frequency_eV": 6.95, "rms_fermi_velocity_1e5_m_per_s": 4.71, "resistivity_times_mean_free_path_1e-16_ohm_m2": 5.19, "lowest_plasma_frequency_eV": 6.9, "highest_plasma_frequency_eV": 6.97, "resistivity_times_mean_free_path_along_best_axis_1e-16_ohm_m2": 5.16, "resistivity_times_mean_free_path_along_worst_axis_1e-16_ohm_m2": 5.25}, "structure": {"cell": {"a": 9.436, "c": 11.557}, "sites": [["Zr", "6c", 0, 0, 0.1285], ["Nb", "6c", 0, 0, 0.3788], ["Nb", "18h", 0.1642, 0.8358, 0.4571], ["Nb", "18h", 0.1637, 0.8363, 0.7072]], "relaxed_in": "r²SCAN", "starting_structure": "a calculated one from the Alexandria database"}, "ground_state": {"method": "r²SCAN", "program": "dft", "energy_above_hull_meV_per_atom": 46, "magnetic_order": "none"}, "notes_on_the_results": {"notes": ["The plasma frequency is 6.97 eV in the ab plane and 6.90 along c, with a root mean square of 6.95. On their own k-mesh, these sums have 1.55 states per eV and atom at the Fermi level.", "The resistivity times λ is 5.16 × 10⁻¹⁶ Ω m² in the ab plane and 5.25 along c, with a harmonic mean of 5.19.", "A check of the slopes at some points suggests that the interpolation makes the plasma frequency about 3% too low."]}, "run_times": {"this_property": ["r²SCAN single point with band energies, 31 runs (16 atoms, 175 k-points): from 13 s (bands at 35 k-points) to 77 s (bands at 821 k-points) on 16 vCPUs (AMD EPYC), summing to 28 min.", "BoltzTraP2, band interpolation and Boltzmann transport, 5 runs (16 atoms): from 8 s (20 bands, 35 irreducible k-points) to 34 s (20 bands, 1,513 irreducible k-points) on 4 vCPUs (AMD EPYC), summing to 68 s.", "BoltzTraP2, band interpolation and Boltzmann transport, 2 runs (16 atoms, 20 bands): 83 s (4,075 irreducible k-points) and 13 min (11,501 irreducible k-points) on 32 vCPUs (AMD EPYC).", "Together these used 15 vCPU-hours."]}}